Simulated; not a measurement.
{"formula": "Sr6RhSb2", "space_group": "P-62m", "property": "Bader charges", "method": {"name": "r²SCAN+rVV10, with Bader's analysis of the density", "program": "our DFT code", "known_error": "In our tests on over 100 crystals, our DFT code's and VASP's mean charges of an element differed by 0.01 e in the median, and by about 0.3 e at most, in perchlorates, where our DFT code's match a calculation with all the electrons."}, "notes": ["Sites are numbered by element in the order of the structure's list, and are given only where an element's atoms differ by 0.05 e or more.", "A Bader charge is not an oxidation state: in a salt it's usually smaller, and in an alloy it also counts how the atoms share the space.", "Our own script averages the atoms' charges, and gives any maximum of the density on a bond between two like atoms of a non-metal or metalloid to those atoms.", "The values leave out spin–orbit coupling.", "The remaining notes are on the crystal's structure and ground state.", "r²SCAN+rVV10 can give a metal moments that are too large, or that the real one lacks, and can choose the wrong order."], "caution": "Some of these results are doubtful; see the notes after them.", "values": {"mean_charges_e": null}, "structure": {"cell": {"a": 8.703, "c": 4.754}, "sites": [["Sr", "3f", 0.4078, 0, 0], ["Sr", "3g", 0.7571, 0, 0.5], ["Rh", "1a", 0, 0, 0], ["Sb", "2d", "1/3", "2/3", 0.5]], "relaxed_in": "r²SCAN+rVV10", "starting_structure": "a calculated one from the Alexandria database"}, "ground_state": {"method": "r²SCAN+rVV10", "program": "our DFT code", "energy_above_hull_meV_per_atom": 57, "magnetic_order": "antiferromagnetic"}, "notes_on_the_results": {"notes": ["A run for this analysis departs from the ground state's: a moment differs by 0.33 μB. So one of the two isn't converged, or they are in different states. For that reason its figures, which follow, don't count as the crystal's values.", "Bader charges, in e, as each element's mean: Sr +1.21, Rh −2.97 and Sb −2.14.", "Where an element's atoms differ, their charges by site are: Sr1 +1.29 and Sr2 +1.13.", "The atoms' regions have mean volumes, in Å³, of: Sr 23.7, Rh 56.9 and Sb 56.4.", "The remaining notes are on the crystal's structure and ground state.", "The ground state leaves out spin–orbit coupling, which is strong on Rh, and can change or remove the moments, and with them the order and any gap."]}, "run_times": {"this_property": ["Our DFT code, r²SCAN+rVV10 single point with Bader charges, 2 runs (18 atoms, 6×6×6 k-mesh, spin-polarised): 1.8 to 1.9 min each on 16 vCPUs (AMD EPYC)."]}}